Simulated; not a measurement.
{"formula": "CsCO", "space_group": "I4/mmm", "property": "Bader charges", "method": {"name": "r²SCAN, with Bader's analysis of the density", "program": "our DFT code", "known_error": "In our tests on over 100 crystals, our DFT code's and VASP's mean charges of an element differed by 0.01 e in the median, and by about 0.3 e at most, in perchlorates, where our DFT code's match a calculation with all the electrons."}, "notes": ["A Bader charge is not an oxidation state: in a salt it's usually smaller, and in an alloy it also counts how the atoms share the space.", "Our own script averages the atoms' charges, and gives any maximum of the density on a bond between two like atoms of a non-metal or metalloid to those atoms.", "The remaining notes are on the crystal's structure and ground state.", "The gap in r²SCAN is typically 20 to 30% too narrow, by our tests."], "values": {"mean_charges_e": {"Cs": 0.85, "C": 0.48, "O": -1.33}, "mean_basin_volumes_Å3": {"Cs": 35.2, "C": 11.2, "O": 16.8}}, "structure": {"cell": {"a": 4.371, "c": 13.509}, "sites": [["Cs", "4e", 0, 0, 0.1383], ["C", "4e", 0, 0, 0.4543], ["O", "4e", 0, 0, 0.3586]], "relaxed_in": "r²SCAN", "starting_structure": "a calculated one from the Materials Cloud three-dimensional crystals database, as copied in the data set Massive Atomic Diversity"}, "ground_state": {"method": "r²SCAN", "program": "our DFT code", "energy_above_hull_meV_per_atom": 338, "magnetic_order": "none"}, "notes_on_the_results": {"notes": ["The basins leave out 2% of the cell, where the density is under 0.001 electrons per bohr³."]}, "run_times": {"this_property": ["Our DFT code, r²SCAN single point with Bader charges (6 atoms, 288 k-points): 5 s on 4 vCPUs (AMD EPYC)."]}}